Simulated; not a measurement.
{"formula": "Ag7Au5", "space_group": "Pmm2", "property": "orbital make-up of the electronic states", "method": {"name": "r²SCAN, with Löwdin's projections of the states", "program": "our DFT code", "known_error": "In our tests on 61 crystals, our DFT code and VASP agreed within 0.05 eV on a centre and 1 point on a share nine times in ten, but another choice of orbitals often changes a share by 10 to 60% of itself, and typically moves a centre by 0.1 eV, or by 0.3 for an early metal's d and 0.7 for a metal's p."}, "notes": ["Our DFT code projects the states on free atoms' orbitals, made orthogonal by Löwdin's method, and our own script averages over energy, so counts and shares are approximate.", "A shell's centre is the mean energy of the middle 80% of its filled states, over all its element's atoms, and its marks are the means around their 10% and 90% points. Its count includes its share of the bonds, so a formally empty shell has one too.", "Energies are from the Fermi level, and states are counted down to −12 eV. A shell may have gaps between its marks, so its centre is a mean and needn't be a level. Weight in a distant band can pull a mark far out, and the centre too.", "Densities of states are of both spins, and are converged to about 5%, except beside narrow peaks and in dips. Those at the Fermi level are averaged over about 0.1 eV, so beside a steep edge they take in its tail.", "These states are calculated without spin–orbit coupling, which would split Au 5d."], "caution": "Some of these results are doubtful; see the notes after them.", "structure": {"cell": {"a": 2.9, "b": 8.716, "c": 8.24}, "sites": [["Ag", "1a", 0, 0, 0], ["Ag", "1a", 0, 0, 0.4961], ["Ag", "1d", 0.5, 0.5, 0.2456], ["Ag", "2g", 0, 0.3346, 0.4986], ["Ag", "2h", 0.5, 0.1634, 0.7467], ["Au", "1d", 0.5, 0.5, 0.7459], ["Au", "2g", 0, 0.3306, 0.9955], ["Au", "2h", 0.5, 0.1697, 0.25]], "relaxed_in": "r²SCAN", "starting_structure": "a calculated one from the Alexandria database"}, "values": {"filled_shells": {"Ag 4d": {"electrons_per_atom": 9.9, "centre_eV": -4.71, "lower_mark_eV": -6.2, "upper_mark_eV": -3.1}, "Au 5d": {"electrons_per_atom": 9.8, "centre_eV": -4.32, "lower_mark_eV": -6.3, "upper_mark_eV": -2.6}}, "states_at_the_fermi_level_per_eV_per_atom": 0.26, "mean_states_per_eV_per_atom_in_ranges_from_the_fermi_level": {"−1.5 to 0 eV": 0.25, "−0.3 to 0 eV": 0.25, "0 to 0.3 eV": 0.27, "0 to 1.5 eV": 0.26}, "shares_at_the_fermi_level_percent": {"Au 5d": 14, "Ag 4d": 9, "the rest": 78}, "states_at_the_fermi_level_per_eV_per_atom_of_its_element": {"Ag 4d": 0.039, "Au 5d": 0.085}}, "ground_state": {"method": "r²SCAN", "program": "our DFT code", "energy_above_hull_meV_per_atom": 23, "magnetic_order": "none"}, "notes_on_the_results": {"notes": ["Within 1.5 eV of the Fermi level the density of states, per eV and atom and averaged over about 0.1 eV, is highest (0.28) at +0.05 eV. Within 1.5 eV of the Fermi level it is lowest (0.23) at −1.45 eV.", "The rest of the states lies in shells that aren't named, such as most elements' outer s, or in no orbital, as between the atoms. At the Fermi level it is so large that the named shells are a poor description. Most metals' empty p shells aren't projected on, so their neighbours' counts and shares take in part of that weight."]}, "run_times": {"this_property": ["Our DFT code, r²SCAN single point with density of states (12 atoms, 240 k-points, 1,472-point k-mesh for the density of states): 99 s on 16 vCPUs (Intel Xeon)."]}}